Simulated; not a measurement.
{"formula": "Ba6Sb2N", "space_group": "Cmce", "property": "magnetic moments under pressure", "method": {"name": "r²SCAN+rVV10, from cells of slightly less and more volume with the shape and atoms relaxed, at 0 K", "program": "dft", "known_error": "In our tests of r²SCAN on three strongly magnetic metals, the net moment's fall with pressure was within 12% of the measured one in two of them, but three times too small in YFe₂, and in 29 crystals whose d ln m/d ln V was 1 or more, another meta-GGA found no magnetic order in half, and typically differed by a factor of two in the rest."}, "notes": ["The values leave out spin–orbit coupling."], "caution": "Some of these results are doubtful; see the notes after them.", "structure": {"cell": {"a": 11.063, "b": 13.648, "c": 9.682}, "sites": [["Ba", "8f", 0, 0.0745, 0.2839], ["Ba", "16g", 0.1661, 0.1341, 0.9337], ["Sb", "8f", 0, 0.1835, 0.624], ["N", "4a", 0, 0, 0]], "relaxed_in": "r²SCAN+rVV10", "starting_structure": "a calculated one from the Alexandria database"}, "values": {"log_moment_slope_with_log_volume": null, "hydrostatic_bulk_modulus_GPa": null}, "ground_state": {"method": "r²SCAN+rVV10", "program": "dft", "energy_above_hull_meV_per_atom": 33, "magnetic_order": "ferromagnetic", "kind_of_order_is_decided_in_this_method": false}, "notes_on_the_results": {"notes": ["Under pressure the energy jumps in a strained cell, as it does where the electrons end in another state, so the numbers that follow may be far off, and don't count as results. With 2% less and more volume (steps of 0.02 in ln V), and the shape and atoms relaxed, in the same magnetic order, the pressure changes by +0.34 and −0.53 GPa, which is a bulk modulus of 21.8 GPa. Each 1% of volume changes a by 0.59%, b by 0.04% and c by 0.37%. The integral of the spin density's size, which is 0.15 μB per atom, changes by +99.48% when squeezed and by −2.87% when stretched. Those make no single slope, as where the spin state changes. The squeezed side alone gives a d ln m/d ln V of −49.74 and the stretched side −1.44, and neither counts as a result.", "Its elastic constants didn't settle whether the structure is mechanically stable, and these results are for it with its symmetry kept.", "The remaining notes are on the crystal's structure and ground state.", "The crystal's relaxation moved far from the starting structure.", "The crystal's relaxation began in space group P2_1/c with 18 atoms in the primitive cell, and ended within 0.03 Å of the higher symmetry of space group Cmce.", "The magnetic order is undecided, since a rougher run with opposed spins, which are slight within the atomic spheres, ended near or below parallel spins and wasn't followed up. DFT often gives a metal weak moments that the real one lacks, so this one's may not be real."]}, "run_times": {"this_property": ["r²SCAN+rVV10 relaxation in a fixed cell, 9 runs (18 atoms, 126 k-points, spin-polarised): from 3.3 min (5 steps) to 5.2 min (2 steps) on 16 vCPUs (Intel Xeon), summing to 37 min."]}}